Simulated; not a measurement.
{"material": "amorphous Ga₂Ge₂O₇ on monolayer WSe₂", "family": "amorphous insulators on monolayer channels", "design": {"channel": "WSe2", "host": "Ga", "guest": "Ge", "share": 0.5, "nitrogen": 0}, "what": "one periodic stack of amorphous Ga₂Ge₂O₇ and monolayer WSe₂, with two interfaces", "formula": "Ga26W12Ge26H8O95Se24", "method": "A stack is periodic, with one perfect trigonal prismatic sheet of 12 formula units between the two faces of a film of the insulator. The film was melted and quenched alone by the learned potential PET-MAD, with every mass set to 25 u, and four hydrogens on each face, which extra anions balance (two H₂O in an oxide). Restraints kept it within 21 Å, the anions apart, and each hydrogen on an anion near its face. That potential, with D3's dispersion, laid the sheet on the film and set the stack's height. Then r²SCAN+rVV10 relaxed its atoms for up to about eight steps at Γ, and r²SCAN at one other k-point lined up the sheet and the film's middle by the potentials at their atoms. The insulator's edges are medians over 6 cells of the glass alone, which PET-MAD quenched and r²SCAN relaxed. They are from PBE0 with 1/ε∞ of exact exchange, in one snapshot of PET-MAD's zero-point and 300 K vibrations. The sheet is cut from the 2H crystal, as r²SCAN+rVV10 relaxes that. Its edges are the free sheet's in HSE06, each moved as spin–orbit coupling moves r²SCAN's. The code is our DFT code, but for the crystal, the spin–orbit shifts and the glass's ε∞, which are VASP's.", "check_against_measurements": {"summary": "This method failed its check, against 20 barriers for holes by photoemission on MoS₂ and WS₂ of one or more layers. A change of insulator was 1.31 eV off (root mean square), where 0.5 was allowed and predicting no change gives 1.28. The values were 1.0 eV off, and the worst, one each of TiO₂ and ZnO, 2.5 eV. Three changes of channel on silica were 0.95 eV off, against 0.57. Six conduction edges by internal photoemission were from 0.4 eV too low to 1.4 eV too high. These figures are from before hydrogen was tethered to the anions in the melt. The channel's gap, which the barrier for electrons subtracts, is unchecked, as are the density, the permittivity and the bonds.", "properties": {}}, "caveats": ["The barriers rest on the dipoles of the film's faces, which the potential and the assumed amount of hydrogen set, and the standard errors leave that out. The potential feels no long-range field, and nothing keeps a film unpolarised. So a stack's barriers are for the film's middle, between faces whose own can differ by 2 eV. An insulator that is grown on a sheet may meet it quite differently, and its screening of the sheet's gap isn't included.", "A stack has a gap if r²SCAN gives it over 0.3 eV at its one k-point. The others are averaged in, and the mean is unsound if they are the majority.", "By our own rule, a cell is partly crystallised if its cations' strongest Bragg peak is over half a perfect crystal's. Glassy ones have 0.15 to 0.4 of it, and some lie between.", "The hybrid's gaps of these glasses can miss those of real films by about 2 eV either way. Silica's is 9.9 eV against a measured 8.9 (Afanas'ev and Stesmans, 2000).", "The quick quench leaves defects in some films, such as molecules of water, or silicon with under four anions."], "this_stack": {"electron_barrier_ev": -0.056, "hole_barrier_ev": 3.993, "r2scan_gap_at_one_k_point_ev": 1.625}, "mean_of_all_stacks": {"electron_barrier_ev": -0.627, "hole_barrier_ev": 4.566, "percent_with_a_gap": 93.75}, "partly_crystallised": false, "strongest_bragg_peak_of_the_cations": 0.213, "closest_pair_across_without_hydrogen": {"atoms": "Se–O", "angstrom": 3.06}, "hydrogens_on_no_anion": 0, "oxygens_with_two_or_more_hydrogens": 2, "quench_ps": 15.6, "structure_from_learned_potential": {"lattice_angstrom": [[11.424, 0.0, 0.0], [-5.712, 9.894, 0.0], [0.0, 0.0, 27.49]], "sites_fractional": [["W", 0.1741, 0.6696, 0.0515], ["Se", 0.841, 0.3354, 0.9914], ["Se", 0.842, 0.3367, 0.1125], ["W", 0.3401, 0.0019, 0.0518], ["Se", 0.0075, 0.6694, 0.9912], ["Se", 0.0079, 0.6682, 0.1126], ["W", 0.1752, 0.1684, 0.0521], ["Se", 0.8408, 0.8351, 0.9927], ["Se", 0.8408, 0.8348, 0.1133], ["W", 0.3415, 0.5022, 0.0518], ["Se", 0.0074, 0.1687, 0.9928], ["Se", 0.0092, 0.1697, 0.1123], ["W", 0.5076, 0.8354, 0.0523], ["Se", 0.1747, 0.5023, 0.9912], ["Se", 0.1747, 0.5036, 0.1116], ["W", 0.5079, 0.3357, 0.0516], ["Se", 0.1732, 0.0014, 0.9914], ["Se", 0.1746, 0.0022, 0.1129], ["W", 0.6741, 0.6679, 0.0526], ["Se", 0.3406, 0.3348, 0.9914], ["Se", 0.3419, 0.3358, 0.1121], ["W", 0.8409, 0.0018, 0.053], ["Se", 0.5086, 0.6692, 0.9917], ["Se", 0.5068, 0.6681, 0.1128], ["W", 0.6748, 0.1699, 0.0525], ["Se", 0.3421, 0.8361, 0.9913], ["Se", 0.3404, 0.8355, 0.1124], ["W", 0.8413, 0.5024, 0.0519], ["Se", 0.5082, 0.1685, 0.9914], ["Se", 0.507, 0.1691, 0.1123], ["W", 0.0078, 0.8351, 0.0525], ["Se", 0.675, 0.5029, 0.9913], ["Se", 0.6741, 0.5008, 0.1127], ["W", 0.0079, 0.3367, 0.0521], ["Se", 0.675, 0.003, 0.9927], ["Se", 0.6741, 0.0029, 0.1131], ["Ge", 0.6781, 0.5534, 0.8478], ["O", 0.749, 0.4521, 0.8629], ["Ge", 0.0803, 0.6347, 0.2744], ["Ga", 0.8088, 0.1935, 0.2432], ["O", 0.0686, 0.5739, 0.4336], ["Ga", 0.533, 0.0662, 0.77], ["O", 0.9993, 0.4027, 0.6884], ["O", 0.9991, 0.6374, 0.6994], ["Ge", 0.2124, 0.5337, 0.4346], ["Ga", 0.2399, 0.3257, 0.748], ["O", 0.3132, 0.0863, 0.4033], ["Ge", 0.805, 0.5134, 0.5273], ["O", 0.3187, 0.8276, 0.8584], ["O", 0.2157, 0.005, 0.8628], ["O", 0.5241, 0.8052, 0.3255], ["O", 0.8075, 0.3837, 0.4958], ["Ga", 0.4294, 0.0687, 0.3638], ["O", 0.0607, 0.1582, 0.5291], ["O", 0.3547, 0.2619, 0.7251], ["Ga", 0.7417, 0.8677, 0.8616], ["O", 0.4567, 0.1399, 0.6949], ["O", 0.1554, 0.9439, 0.6905], ["O", 0.9716, 0.2454, 0.2158], ["Ga", 0.0465, 0.7203, 0.4313], ["O", 0.8521, 0.3433, 0.389], ["O", 0.3771, 0.4829, 0.5889], ["O", 0.8677, 0.0081, 0.9005], ["O", 0.3475, 0.5074, 0.77], ["O", 0.6114, 0.1015, 0.359], ["Ga", 0.4984, 0.7662, 0.471], ["O", 0.644, 0.843, 0.5195], ["O", 0.8019, 0.9925, 0.3698], ["O", 0.6023, 0.8905, 0.8842], ["O", 0.1455, 0.9221, 0.5752], ["O", 0.8917, 0.4049, 0.5974], ["Ge", 0.0424, 0.4621, 0.6281], ["Ga", 0.2853, 0.0777, 0.7278], ["Ga", 0.0141, 0.186, 0.5875], ["O", 0.3183, 0.6751, 0.4706], ["O", 0.624, 0.7487, 0.2437], ["O", 0.1379, 0.1736, 0.4362], ["Ga", 0.0408, 0.7915, 0.7294], ["O", 0.0938, 0.8431, 0.4768], ["O", 0.1143, 0.3653, 0.6055], ["O", 0.0683, 0.2667, 0.7731], ["O", 0.1019, 0.7867, 0.7905], ["O", 0.843, 0.2833, 0.3033], ["Ge", 0.1036, 0.3975, 0.2362], ["Ge", 0.7349, 0.737, 0.4992], ["O", 0.7644, 0.6013, 0.483], ["Ge", 0.8205, 0.9539, 0.6465], ["Ge", 0.2737, 0.3512, 0.6273], ["O", 0.4352, 0.6489, 0.853], ["O", 0.381, 0.6996, 0.6846], ["O", 0.4221, 0.3121, 0.6263], ["O", 0.9022, 0.3191, 0.8423], ["O", 0.57, 0.6493, 0.4611], ["Ge", 0.3483, 0.7577, 0.3342], ["O", 0.877, 0.786, 0.7413], ["O", 0.2602, 0.72, 0.2782], ["O", 0.8258, 0.9945, 0.7098], ["O", 0.8706, 0.1453, 0.4586], ["O", 0.5907, 0.9184, 0.4339], ["Ge", 0.4729, 0.467, 0.4525], ["Ga", 0.5961, 0.6888, 0.307], ["O", 0.9736, 0.7014, 0.2729], ["Ga", 0.6628, 0.9864, 0.3349], ["Ga", 0.9288, 0.9681, 0.758], ["O", 0.9268, 0.89, 0.6404], ["O", 0.6229, 0.1978, 0.8134], ["Ga", 0.2745, 0.4325, 0.3513], ["Ge", 0.0468, 0.2162, 0.4738], ["Ga", 0.6565, 0.909, 0.7464], ["O", 0.2732, 0.4144, 0.686], ["O", 0.257, 0.4316, 0.2099], ["Ge", 0.4612, 0.8124, 0.8469], ["O", 0.822, 0.4233, 0.7622], ["O", 0.5097, 0.2282, 0.3256], ["Ga", 0.7019, 0.2925, 0.3412], ["O", 0.6006, 0.0269, 0.7132], ["Ge", 0.3322, 0.7371, 0.6307], ["Ga", 0.4321, 0.5876, 0.7096], ["O", 0.789, 0.9407, 0.7993], ["Ge", 0.5065, 0.3403, 0.6833], ["O", 0.3246, 0.4587, 0.4254], ["O", 0.333, 0.8832, 0.3613], ["O", 0.5967, 0.7311, 0.7378], ["Ga", 0.8899, 0.8668, 0.3768], ["O", 0.4607, 0.5147, 0.3207], ["O", 0.6298, 0.6412, 0.5591], ["Ge", 0.7646, 0.9856, 0.4334], ["O", 0.6425, 0.5286, 0.7872], ["O", 0.6714, 0.4274, 0.5707], ["Ge", 0.1943, 0.1281, 0.3845], ["O", 0.1249, 0.3934, 0.3], ["O", 0.3115, 0.3048, 0.8163], ["O", 0.0976, 0.1673, 0.883], ["Ge", 0.7733, 0.349, 0.8194], ["O", 0.4234, 0.7444, 0.5775], ["O", 0.7647, 0.7367, 0.3319], ["O", 0.4477, 0.3814, 0.5059], ["Ge", 0.0203, 0.816, 0.535], ["O", 0.8818, 0.8445, 0.5343], ["Ga", 0.857, 0.6307, 0.3268], ["O", 0.3719, 0.9059, 0.6405], ["O", 0.1126, 0.0555, 0.7718], ["Ga", 0.7179, 0.3322, 0.6179], ["Ge", 0.9885, 0.3871, 0.3435], ["O", 0.0801, 0.3886, 0.4769], ["Ga", 0.187, 0.1312, 0.8341], ["O", 0.8156, 0.8615, 0.4424], ["Ga", 0.9233, 0.3943, 0.4512], ["O", 0.7111, 0.4593, 0.3278], ["O", 0.5424, 0.4144, 0.4085], ["O", 0.0943, 0.5292, 0.7803], ["O", 0.0173, 0.5518, 0.3312], ["O", 0.5548, 0.5198, 0.695], ["Ga", 0.6972, 0.6455, 0.7366], ["O", 0.6733, 0.3787, 0.6759], ["O", 0.0539, 0.5203, 0.2267], ["O", 0.2917, 0.611, 0.369], ["O", 0.2887, 0.2763, 0.3473], ["O", 0.6851, 0.2131, 0.2096], ["Ga", 0.5019, 0.3809, 0.3445], ["O", 0.1476, 0.1683, 0.6264], ["O", 0.6206, 0.1471, 0.6139], ["Ge", 0.3531, 0.4774, 0.8333], ["Ga", 0.1077, 0.984, 0.6289], ["O", 0.5015, 0.4765, 0.8749], ["Ge", 0.9796, 0.5013, 0.7326], ["O", 0.8492, 0.0918, 0.6122], ["O", 0.9428, 0.7279, 0.3839], ["O", 0.3507, 0.0129, 0.7775], ["O", 0.1862, 0.4267, 0.858], ["O", 0.052, 0.0029, 0.3554], ["Ge", 0.2388, 0.8983, 0.8242], ["O", 0.1612, 0.6321, 0.6177], ["Ga", 0.5108, 0.4471, 0.5668], ["O", 0.7538, 0.715, 0.872], ["O", 0.9584, 0.6434, 0.5504], ["Ge", 0.5825, 0.7608, 0.5777], ["O", 0.1022, 0.3814, 0.387], ["O", 0.6516, 0.8303, 0.6343], ["O", 0.7213, 0.0169, 0.2698], ["Ge", 0.06, 0.3833, 0.8125], ["Ge", 0.5176, 0.05, 0.6598], ["O", 0.5207, 0.8995, 0.7906], ["H", 0.6001, 0.1732, 0.2265], ["H", 0.3328, 0.5049, 0.2264], ["H", 0.6907, 0.7333, 0.2281], ["H", 0.6925, 0.9305, 0.2526], ["H", 0.1194, 0.2621, 0.8803], ["H", 0.5126, 0.5387, 0.9011], ["H", 0.822, 0.0579, 0.9078], ["H", 0.9866, 0.0923, 0.8906]]}, "structure_after_r2scan": {"lattice_angstrom": [[11.424, 0.0, 0.0], [-5.712, 9.894, 0.0], [0.0, 0.0, 27.49]], "sites_fractional": [["W", 0.1972, 0.689, 0.0521], ["Se", 0.8636, 0.3546, 0.9919], ["Se", 0.8642, 0.3556, 0.114], ["W", 0.3636, 0.0211, 0.0522], ["Se", 0.03, 0.6886, 0.9917], ["Se", 0.0309, 0.6877, 0.1136], ["W", 0.1977, 0.1878, 0.0525], ["Se", 0.8636, 0.854, 0.9931], ["Se", 0.8637, 0.8538, 0.1144], ["W", 0.3634, 0.5209, 0.0523], ["Se", 0.0296, 0.188, 0.9931], ["Se", 0.0327, 0.1889, 0.1135], ["W", 0.5298, 0.8543, 0.0529], ["Se", 0.1964, 0.5211, 0.9915], ["Se", 0.1975, 0.5233, 0.1126], ["W", 0.5304, 0.3549, 0.0522], ["Se", 0.1961, 0.0205, 0.9917], ["Se", 0.1978, 0.0216, 0.1135], ["W", 0.697, 0.6874, 0.0532], ["Se", 0.3632, 0.3541, 0.9915], ["Se", 0.3644, 0.3548, 0.113], ["W", 0.8641, 0.021, 0.0538], ["Se", 0.5311, 0.688, 0.9919], ["Se", 0.5291, 0.6869, 0.1135], ["W", 0.6975, 0.1895, 0.0534], ["Se", 0.3647, 0.855, 0.9914], ["Se", 0.3633, 0.8548, 0.1133], ["W", 0.8641, 0.5214, 0.0527], ["Se", 0.5311, 0.1881, 0.9917], ["Se", 0.529, 0.1881, 0.1131], ["W", 0.0305, 0.8543, 0.0532], ["Se", 0.6977, 0.5222, 0.9918], ["Se", 0.6968, 0.5203, 0.1136], ["W", 0.03, 0.3553, 0.053], ["Se", 0.6977, 0.0226, 0.9935], ["Se", 0.6966, 0.0216, 0.1142], ["Ge", 0.6753, 0.5585, 0.8479], ["O", 0.7446, 0.4552, 0.8606], ["Ge", 0.0708, 0.6192, 0.275], ["Ga", 0.7999, 0.1796, 0.243], ["O", 0.0605, 0.5631, 0.4336], ["Ga", 0.5287, 0.0759, 0.7625], ["O", 0.994, 0.4068, 0.6883], ["O", 0.0173, 0.6532, 0.6965], ["Ge", 0.2035, 0.5211, 0.4349], ["Ga", 0.2432, 0.3269, 0.7486], ["O", 0.3021, 0.0704, 0.4044], ["Ge", 0.7993, 0.5055, 0.5284], ["O", 0.3168, 0.8319, 0.8588], ["O", 0.2027, 0.0042, 0.8645], ["O", 0.5135, 0.7904, 0.3265], ["O", 0.8035, 0.3768, 0.4969], ["Ga", 0.4204, 0.0544, 0.3656], ["O", 0.0491, 0.1497, 0.5297], ["O", 0.3643, 0.2663, 0.7254], ["Ga", 0.738, 0.8715, 0.8626], ["O", 0.4533, 0.116, 0.7013], ["O", 0.1551, 0.9513, 0.6909], ["O", 0.9638, 0.2288, 0.2178], ["Ga", 0.0381, 0.7095, 0.431], ["O", 0.8414, 0.3302, 0.3895], ["O", 0.3645, 0.4719, 0.5854], ["O", 0.8654, 0.0089, 0.9022], ["O", 0.3506, 0.5096, 0.7686], ["O", 0.6017, 0.0862, 0.359], ["Ga", 0.4887, 0.7551, 0.4722], ["O", 0.6395, 0.8349, 0.5195], ["O", 0.7899, 0.9763, 0.369], ["O", 0.6013, 0.8995, 0.8836], ["O", 0.1383, 0.9161, 0.575], ["O", 0.8816, 0.3985, 0.5979], ["Ge", 0.0345, 0.459, 0.6274], ["Ga", 0.2847, 0.0798, 0.7301], ["Ga", 0.0063, 0.1813, 0.5879], ["O", 0.3087, 0.6626, 0.4713], ["O", 0.609, 0.736, 0.2444], ["O", 0.1335, 0.1613, 0.4389], ["Ga", 0.0424, 0.798, 0.7294], ["O", 0.085, 0.8311, 0.477], ["O", 0.1054, 0.3596, 0.6066], ["O", 0.0709, 0.2741, 0.7716], ["O", 0.1029, 0.793, 0.7903], ["O", 0.8337, 0.2657, 0.3043], ["Ge", 0.0961, 0.3827, 0.2366], ["Ge", 0.7279, 0.7276, 0.4988], ["O", 0.7579, 0.5918, 0.4836], ["Ge", 0.8169, 0.9515, 0.6477], ["Ge", 0.266, 0.3475, 0.6268], ["O", 0.4447, 0.6622, 0.8472], ["O", 0.369, 0.6939, 0.6832], ["O", 0.4205, 0.3137, 0.6272], ["O", 0.9062, 0.333, 0.8378], ["O", 0.5606, 0.6383, 0.4624], ["Ge", 0.3383, 0.7435, 0.3354], ["O", 0.8785, 0.7909, 0.7424], ["O", 0.2507, 0.7072, 0.2796], ["O", 0.8291, 0.9966, 0.7104], ["O", 0.8623, 0.1318, 0.457], ["O", 0.5807, 0.9055, 0.4342], ["Ge", 0.4636, 0.4559, 0.4529], ["Ga", 0.5842, 0.6735, 0.3069], ["O", 0.9655, 0.6875, 0.2737], ["Ga", 0.6521, 0.9723, 0.3335], ["Ga", 0.9317, 0.9743, 0.7593], ["O", 0.923, 0.8876, 0.6398], ["O", 0.6331, 0.2111, 0.8032], ["Ga", 0.2628, 0.4175, 0.351], ["Ge", 0.0375, 0.2048, 0.4734], ["Ga", 0.6588, 0.9169, 0.7479], ["O", 0.2752, 0.4125, 0.6856], ["O", 0.2501, 0.4159, 0.2117], ["Ge", 0.462, 0.8233, 0.8454], ["O", 0.8355, 0.4601, 0.7621], ["O", 0.4994, 0.215, 0.329], ["Ga", 0.6916, 0.2776, 0.3402], ["O", 0.6061, 0.0219, 0.709], ["Ge", 0.3247, 0.7308, 0.6282], ["Ga", 0.4316, 0.5936, 0.7097], ["O", 0.7897, 0.9437, 0.8001], ["Ge", 0.5075, 0.3568, 0.6836], ["O", 0.3144, 0.4455, 0.4266], ["O", 0.3236, 0.8689, 0.3632], ["O", 0.5958, 0.739, 0.7366], ["Ga", 0.8784, 0.8524, 0.3761], ["O", 0.4503, 0.5012, 0.3223], ["O", 0.6239, 0.6332, 0.5605], ["Ge", 0.7541, 0.972, 0.4325], ["O", 0.6316, 0.5358, 0.7876], ["O", 0.6645, 0.4207, 0.5716], ["Ge", 0.1851, 0.1152, 0.386], ["O", 0.1159, 0.3794, 0.3009], ["O", 0.3129, 0.3103, 0.8161], ["O", 0.0895, 0.1723, 0.8808], ["Ge", 0.7771, 0.3623, 0.8152], ["O", 0.421, 0.7373, 0.5767], ["O", 0.7539, 0.7219, 0.3316], ["O", 0.4433, 0.3707, 0.5061], ["Ge", 0.0133, 0.8082, 0.5353], ["O", 0.8747, 0.8363, 0.5338], ["Ga", 0.8467, 0.6162, 0.3267], ["O", 0.3649, 0.8997, 0.6368], ["O", 0.1167, 0.066, 0.7715], ["Ga", 0.7078, 0.3247, 0.6188], ["Ge", 0.9779, 0.3708, 0.344], ["O", 0.0696, 0.3765, 0.477], ["Ga", 0.1873, 0.1386, 0.8359], ["O", 0.8052, 0.848, 0.442], ["Ga", 0.9144, 0.3843, 0.4508], ["O", 0.7018, 0.4453, 0.3281], ["O", 0.536, 0.4066, 0.4091], ["O", 0.1071, 0.5405, 0.7772], ["O", 0.007, 0.5357, 0.3317], ["O", 0.5598, 0.5324, 0.6934], ["Ga", 0.6979, 0.6555, 0.7382], ["O", 0.6633, 0.3685, 0.6779], ["O", 0.0466, 0.5057, 0.2275], ["O", 0.2811, 0.5963, 0.37], ["O", 0.279, 0.2628, 0.3491], ["O", 0.6778, 0.2158, 0.2176], ["Ga", 0.4935, 0.3692, 0.3454], ["O", 0.1431, 0.1651, 0.6257], ["O", 0.6071, 0.1418, 0.6128], ["Ge", 0.3578, 0.4864, 0.8326], ["Ga", 0.1044, 0.9816, 0.6288], ["O", 0.4991, 0.4842, 0.8754], ["Ge", 0.9898, 0.5168, 0.7315], ["O", 0.8422, 0.0884, 0.6133], ["O", 0.9332, 0.7152, 0.3837], ["O", 0.3503, 0.0263, 0.783], ["O", 0.1918, 0.4394, 0.8563], ["O", 0.0414, 0.9912, 0.3573], ["Ge", 0.2359, 0.904, 0.8262], ["O", 0.1557, 0.6253, 0.613], ["Ga", 0.5035, 0.4394, 0.5666], ["O", 0.7532, 0.7203, 0.8717], ["O", 0.9508, 0.6366, 0.5521], ["Ge", 0.581, 0.7561, 0.578], ["O", 0.0917, 0.3663, 0.3878], ["O", 0.6484, 0.8267, 0.6346], ["O", 0.7075, 0.0011, 0.2684], ["Ge", 0.0661, 0.3936, 0.8104], ["Ge", 0.5117, 0.038, 0.659], ["O", 0.521, 0.9126, 0.7892], ["H", 0.5928, 0.1365, 0.2099], ["H", 0.3145, 0.5117, 0.2099], ["H", 0.6667, 0.7151, 0.2251], ["H", 0.6796, 0.9142, 0.2514], ["H", 0.1152, 0.2677, 0.8813], ["H", 0.5098, 0.5439, 0.9025], ["H", 0.8189, 0.0528, 0.9157], ["H", 0.9726, 0.0895, 0.8918]]}, "definitions": "The barrier for holes is the channel's valence edge less the insulator's, and that for electrons is the insulator's conduction edge less the channel's. By our own rule, the glass's valence edge passes over one filled level for every 20 anions, which in oxides usually puts it 0.2 to 0.7 eV under the highest, and with nitrogen can put it further. Its conduction edge passes over up to as many empty levels that are spread over fewer than ten atoms.", "run_times": ["r²SCAN and HSE06 on the channel in our DFT code, 2 runs (3 to 12 atoms): 24 to 45 s each on 16 vCPUs (AMD EPYC, Intel Xeon).", "melt, quench and vibrations of the glass with PET-MAD, 6 runs (121 atoms): 2,580 to 3,208 s each on 4 vCPUs (AMD EPYC).", "r²SCAN relaxation of the glass in our DFT code, 6 runs (121 atoms): 182 to 1,149 s each on 16 vCPUs (AMD EPYC, Intel Xeon).", "levels of the glass in our DFT code, once with HSE06 and twice with dielectric-dependent PBE0, 6 runs (121 atoms): 630 to 1,525 s each on 16 vCPUs (AMD EPYC, Intel Xeon).", "melt and quench of the film with PET-MAD, 16 runs (155 atoms): 2,557 to 3,363 s each on 4 vCPUs (AMD EPYC).", "relaxation of the sheet on the film with PET-MAD and D3, 16 runs (191 atoms): 334 to 988 s each on 4 vCPUs (AMD EPYC).", "r²SCAN+rVV10 relaxation of the stack in our DFT code, 16 runs (191 atoms): 135 to 217 s each on 16 vCPUs (AMD EPYC, Intel Xeon)."]}